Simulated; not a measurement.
{"formula": "Pb3BiV3O12", "space_group": "Cc", "property": "relaxed structure and ground state", "method": {"name": "r²SCAN+D4", "program": "dft", "in_general": "The crystal is relaxed with density functional theory in a plane-wave PAW code, using r²SCAN+D4, with spin. That is r²SCAN, a meta-GGA functional, with the D4 correction for dispersion forces. DFT starts from a learned potential's guess (PET-MAD or PET-OMat) where that lies near the starting structure, and from the starting structure too where the guess goes far. A few collinear magnetic orders are tried wherever a moment survives, and the relaxation keeps the starting symmetry unless such an order lowers it. All this is at 0 K, for perfectly ordered crystals, without zero-point energy, spin–orbit coupling or a Hubbard U. D4 adds an attraction between pairs of atoms, whose strength goes by their elements, their numbers of neighbours and their estimated charges, and a term for triples. For many elements the pairs' strength can change abruptly with the number of neighbours, which put steps of up to 40 meV per atom in the energies of their measured crystals as we scaled the cells. Such steps turned up with Be, Na, Mg, K, Ca, Cr, Mn, Fe, Co, Ni, Rb, Sr, Tc, Ru, Pd, In, Sn, Cs, Ba, Eu, Re, Os, Tl and Pb, though seldom with some of them. Smaller ones, of up to about 7 meV per atom, also turned up with some of the other elements, most often Mo and W.", "caveats": ["Spin–orbit coupling, which is left out, may narrow this gap. In our tests on 266 insulators with bismuth, pooled over methods from PBE and r²SCAN to hybrids and G₀W₀, it took 0.45 eV off the gap in the median, and up to 1.7.", "The real crystal is cubic, with Pb and Bi mixed on one site. This is an ordered model of it."]}, "notes": ["The dispersion term of r²SCAN+D4 can change abruptly with an atom's number of neighbours. As we scaled measured crystals' cells, this put steps of up to 13 meV per atom in the energies of some with Pb. We didn't check this crystal or its elements' references for such a step. One could make its cell and energy wrong."], "structure": {"cell": {"a": 10.798, "b": 15.262, "c": 9.343, "beta": 125.3}, "sites": [["Pb", "4a", 0, -0.0015, 0], ["Pb", "4a", 0.0823, 0.4224, 0.346], ["Pb", "4a", 0.0954, 0.251, 0.6849], ["Bi", "4a", 0.3364, 0.1648, 0.3451], ["V", "4a", 0.2517, 0.3711, 0.0983], ["V", "4a", 0.3128, 0.0626, 0.9697], ["V", "4a", 0.4431, 0.3101, 0.7141], ["O", "4a", 0.0522, 0.1171, 0.1909], ["O", "4a", 0.0671, 0.3468, 0.9229], ["O", "4a", 0.1476, 0.0793, 0.7723], ["O", "4a", 0.2536, 0.3295, 0.5702], ["O", "4a", 0.2584, 0.4037, 0.2761], ["O", "4a", 0.2837, 0.0769, 0.1321], ["O", "4a", 0.3141, 0.4552, 0.0368], ["O", "4a", 0.3609, 0.2788, 0.1531], ["O", "4a", 0.3799, 0.0426, 0.4867], ["O", "4a", 0.4432, 0.1337, 0.9936], ["O", "4a", 0.4781, 0.2065, 0.6725], ["O", "4a", 0.4886, 0.3203, 0.9209]], "relaxed_in": "r²SCAN+D4", "starting_structure": "a calculated one from the Materials Project", "before_relaxation": {"space_group": "Cc", "cell": {"a": 11.003, "b": 15.57, "c": 9.503, "beta": 125.3}, "sites": [["Pb", "4a", 0, 0.0002, 0], ["Pb", "4a", 0.0864, 0.4191, 0.3472], ["Pb", "4a", 0.0964, 0.2487, 0.6815], ["Bi", "4a", 0.3428, 0.1626, 0.3451], ["V", "4a", 0.2538, 0.3735, 0.096], ["V", "4a", 0.3171, 0.0626, 0.9686], ["V", "4a", 0.4443, 0.3114, 0.7163], ["O", "4a", 0.055, 0.116, 0.1949], ["O", "4a", 0.0702, 0.3467, 0.9161], ["O", "4a", 0.1553, 0.0787, 0.7672], ["O", "4a", 0.2532, 0.3279, 0.5711], ["O", "4a", 0.2575, 0.405, 0.2728], ["O", "4a", 0.2792, 0.0784, 0.1244], ["O", "4a", 0.314, 0.4598, 0.0364], ["O", "4a", 0.3662, 0.2824, 0.1552], ["O", "4a", 0.3874, 0.0427, 0.491], ["O", "4a", 0.4486, 0.1339, 0.9962], ["O", "4a", 0.4806, 0.208, 0.675], ["O", "4a", 0.4862, 0.3248, 0.9222]]}}, "values": {"volume_Å3_per_atom": 16.53, "density_g_per_cm3": 6.21, "formation_energy_eV_per_atom": -2.136, "band_gap_eV": 2.92, "least_direct_gap_eV": 3.02, "magnetic_order": "none"}, "notes_on_the_results": {"notes": ["Relaxed Pb₃BiV₃O₁₂: space group Cc, 38 atoms in the primitive cell, 16.53 Å³ per atom, 6.21 g/cm³", "Neighbours: Pb1 and Pb3 have 6 O at 2.30 to 2.82 Å. Pb2 has 6 O (3 at 2.31 to 2.38 and 3 at 2.70 to 2.80 Å). Bi has 6 O (3 at 2.16 to 2.19 and 3 at 2.59 to 2.63 Å). V1, V2 and V3 have 4 O at 1.69 to 1.74 Å [VO₄ tetrahedron]. O1, O8 and O11 have 1 V at 1.71 to 1.72 Å, 1 Pb at 2.37 to 2.42 Å and 1 Bi at 2.59 to 2.63 Å. O2, O6 and O9 have 1 V at 1.73 to 1.74 Å, 1 Bi at 2.16 to 2.19 Å (V–O–Bi 142 to 144°) and 1 Pb at 2.80 to 2.82 Å. O3, O4, O5, O7, O10 and O12 have 1 V at 1.69 to 1.70 Å and 2 Pb (1 at 2.30 to 2.40 and 1 at 2.67 to 2.80 Å). The shortest Bi–V distance is 3.68 Å and Pb–V 3.68 Å.", "Formation energy: −2.136 eV per atom, from fcc Pb (space group Fm-3m), rhombohedral Bi (space group R-3m), bcc V (space group Im-3m) and O₂ molecules.", "Magnetism: no moments survive from a start with parallel spins.", "Band gap (r²SCAN+D4): 2.92 eV, indirect, from the zone-boundary point k = (1, 0, −0.5) to a point near k = (0, 0.5, 0). The least direct gap is 3.02 eV, at a point near k = (0.02, 1, −0.42). Spin–orbit coupling, which is left out, may narrow this gap. In our tests on 266 insulators with bismuth, pooled over methods from PBE and r²SCAN to hybrids and G₀W₀, it took 0.45 eV off the gap in the median, and up to 1.7. Here k is in the reciprocal axes of the conventional cell."]}, "run_times": {"this_calculation": ["The learned potential PET-OMat, first guess at the structure, which DFT may not use (38 atoms): 11 s on 4 vCPUs (AMD EPYC).", "r²SCAN+D4 single point, 2 runs (38 atoms): 23 s (3×3×3 k-mesh, spin-polarised) and 24 s (4×4×4 k-mesh) on 16 vCPUs (AMD EPYC).", "r²SCAN+D4 relaxation (38 atoms, 3×3×3 k-mesh, 8 steps): 28 s on 16 vCPUs (AMD EPYC).", "r²SCAN+D4 single point with band energies, 3 runs (38 atoms, 3×3×3 k-mesh): from 17 s (bands at 15 k-points) to 43 s (bands at 61 k-points) on 16 vCPUs (AMD EPYC), summing to 86 s.", "Together these used 44 vCPU-minutes."]}}